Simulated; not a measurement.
{"title": "A matched pair for the selective deposition of Ru: Ru(tmm)(CO)₃, with BuSH as the inhibitor, on Ru(0001) and on InGaZnO₄", "precursor": "Ru(tmm)(CO)₃ [tricarbonyl(trimethylenemethane)ruthenium]", "inhibitor": "BuSH [butanethiol]", "co-reactant": "H₂ [hydrogen]", "series": ["Selective deposition: Ru(tmm)(CO)₃ [tricarbonyl(trimethylenemethane)ruthenium], after BuSH [butanethiol], on two surfaces. The first is bare Ru(0001), and the second is each member in turn"], "method": "Plane-wave PAW DFT, on periodic slabs. Learned potentials quenched any glass and proposed the poses and paths, and r²SCAN+rVV10 refined the lowest, so it gives the structures, bond lengths and charges. The other functionals' energies are single points on those structures, with hybrids only where the slab has a gap. A lower pose or path may exist, and only a few sorts of first reaction were searched. On a layer those were up to three sorts at what is left of the surface, and one attack on the inhibitor.", "known_errors": "Such calculations failed our test of whether they predict a measured selectivity. A kinetic rule, which we fixed beforehand, turned their energies into a call of growth on one surface, on the other, or with no selectivity. It was right for 22 of 50 published cases (44%), where always saying “no selectivity” is right for 25. Of the 25 selective cases it got 6 and had 3 backwards, and it called 9 of the other 25 selective. Where all the functionals agreed it was right for 19 of 38. On 24 further cases it got 11, as does that same guess. This tests the slabs, the energies and that rule together, and says nothing of any one energy's accuracy. The simpler comparisons of rates that are given here weren't tested themselves, and neither they nor the methods' agreement should be read as a forecast of whether or where a film grows. Each surface is one small, ideal patch, which is taken to stay as it is. A rate is that of the most reactive site that was found, however scarce, so a face with few such sites can seem as reactive as one with many. Steps, grain boundaries, dirt, later reactions, the precursor's decomposition in the gas and the growth of nuclei are left out, so a ratio of first steps' rates isn't a film's selectivity. This method's transition states missed our check against measurements: r²SCAN+rVV10 put 18 of 19, mostly of small molecules on silicon and metals, lower against the gas than experiments do, and was off by 0.38 eV on average (76% of their mean size, or 3.7 decades in a rate at 250 °C), and rev-vdW-DF2 by 0.30 eV (59%). A second check judged r²SCAN+rVV10's mean errors by pass marks that we fixed beforehand. Its measurements are mostly of small molecules, and its desorptions mostly of weakly bound ones, near 200 K. The 55 free-energy barriers to desorption from metals were 22% off, mostly too high, which passes, but is no better than guessing one value for all (rev-vdW-DF2 was 30% off, mostly too low, and misses). Without Au and Ag r²SCAN+rVV10's error is 32%, which would miss. The 31 on bare oxides and graphite were 18% off, which passes (rev-vdW-DF2 was 29% off, and misses). The 20 prefactors of desorption were 1.5 decades off, mostly too high, which only just passes, but is no better than guessing one value for all. The 16 free-energy barriers to a first reaction on metals were 26% off, mostly too low, which misses (rev-vdW-DF2 was 26% off, mostly too low, and misses). The 14 free-energy barriers to a layer's decomposition on metals were 51% off, mostly too high, which misses, and is no better than guessing one value for all (rev-vdW-DF2 was 50% off, and misses). The worst was four times too high, in a perfect layer that left its fragments no free site, and 3 more layers gave no value. The 10 chances that a precursor reacts at a collision were 4.2 decades off, too high in 8, which misses, and is no better than guessing one value for all (rev-vdW-DF2 was 4.0 decades off, too high in 8, and misses). About half of those references are our estimates from the dose that saturates a face, whereas the calculation is for its best site. The 12 chances that H₂ or CH₄ reacts at a collision with a metal were 1.6 decades off, too high in 12, which passes (rev-vdW-DF2 was 1.0 decades off, too high in 10, and passes). The 43 full layers' densities were 27% off, which misses. On metals the outcome was right for 42 of 43 molecules that react on heating, and 18 of 27 that leave whole, which misses. Another 5 of its slowest cases hadn't ended. No rate was checked for a precursor of Mo, Ru or Hf, on a native oxide, or for any precursor on a layer. The InGaZnO₄ slab isn't in its lowest form. The values here count from the slab as it was prepared, unless they say otherwise.", "definitions": "Energies are electronic ones, in eV, with no zero-point term. A binding energy, a top and a reaction energy count from the surface and the molecule apart, and are negative where they lie lower. A reaction's top is its highest saddle, or what stands in for one, and its products may lie higher still. Its barrier is that top above the whole molecule's bound state, as it's given. No barrier was searched between that state and the gas or a path's start, so the desorption barrier is taken as the binding's size. A reaction's values are those of the site where its path was followed, and its product may lie lower at another. A table of the fastest reaction's rates takes each method's own fastest at each temperature. But on a layer each reaction's way in from the gas was followed too, and gives the top where it's the harder step. A layer's loss counts from the intact layer, with any co-reactant apart. It's that of one of the better-held molecules, so a weaker one may go sooner, and the last ones later. A method that has no value for it is given r²SCAN+rVV10's in the fates. Those and the uptakes are a freshly dosed layer's, before any co-reactant. A star marks what is bound to the surface, and ·H a molecule or ligand that has taken up a hydrogen.", "rates": {"about": "Rates are by transition-state theory, from each named method's energies on r²SCAN+rVV10's structures, with a value for each temperature. The spread is the range of the methods' logarithms. rev-vdW-DF2 and optB88-vdW are close kin, so their agreement shows little. Gases are ideal, with their translation, rigid rotation, symmetry number and spin. Calculated vibrations are r²SCAN+rVV10's harmonic ones, of the whole molecule and of the surface's light atoms that it engages. A small imaginary one counts as real, and any under 50 cm⁻¹ is raised to that. Estimated vibrations come from a rule of ours, which turns a gas's rigid motions into soft vibrations and is fitted to calculated ones, so their prefactors are only typical ones. On 919 calculated states, most of them outside that fit, it misses the free energy's thermal part by 12% on average (about 13-fold in a rate at 280 °C), and by far more with bulky ligands, so it's shifted to match a like calculated state where there is one. For a bulky precursor that is bonded or reacting on an insulator's layer, that shift instead comes from fits of ours to how tightly its structure is held, made on about 4,000 calculated states. With each face left out in turn, they miss those states' thermal part by 5% on average (about threefold in a rate at 250 °C). They're less sure in the most crowded states, and at a top that is no saddle. On a conductor's layer the same fits are used, and are less sure, since they were made on insulators. They're corrected there by half of their mean miss on the clean face, for that precursor or else for others. Every site is taken to cover 0.2 nm², to match the calculated one, to ignore its neighbours and to trap each molecule that strikes it while it's empty. Desorption follows from that by detailed balance. “At once” marks a constant over kT/h, about 10¹³ s⁻¹, where this theory fails and no spread is given. A reaction's rate is how fast an unreacted site is converted for good, if that were its only reaction. A product can fall back until its by-product leaves, or until a further step uses it up, which is assumed to take a second. Only the time that a site spends unreacted is counted, so a rate can exceed that step's. A layer's group that leaves as a molecule counts as lost only once it's in the gas. An H atom that splits off an arriving molecule on a metal is assumed not to return. The rate includes the wait for a molecule, so it can't exceed the collisions, and methods that all reach that limit may still differ on the barrier. Tunnelling, other conformers and a weakly bound molecule's free gliding are left out, so the spread isn't the whole error. These are single steps on an ideal face, and not rates of growth.", "celsius": [150, 250, 350], "pressures_Pa": {"precursor": 10, "inhibitor": 100, "co-reactant": 100}}, "surfaces": {"Ru(0001)": {"is": "bare Ru(0001)", "work_function_eV": {"r²SCAN+rVV10": 5.15}}, "InGaZnO₄": {"is": "amorphous InGaZnO₄ with 6.9 OH per nm²", "note": "This is one patch of 1.2 nm² of one glass, whose sites differ from each other and from other patches'.", "slab's_band_edges_from_the_vacuum_eV": {"r²SCAN+rVV10": {"highest_filled": -5.87, "lowest_empty": -3.96}, "HSE06-D3(BJ)": {"highest_filled": -6.7, "lowest_empty": -3.64}}}}, "precursor_on_the_clean_surfaces": {"Ru(0001)": {"doubts": ["Some of these results are doubtful; see the notes after them."], "whole_molecule": {"held_by": "10 bonds between its C and the face's Ru, 3 bonds between its Ru and the face's Ru and 1 bond between its O and the face's Ru", "shortest_distances_Å": {"its C to the face's Ru": 2.0, "its Ru to the face's Ru": 2.66, "its O to the face's Ru": 2.19}, "its_most_stretched_bond": "Ru–C, by 61%", "bader_charge_of_the_bound_molecule_e": -1.39, "binding_energy_eV": {"r²SCAN+rVV10": -4.17, "rev-vdW-DF2": -3.54, "optB88-vdW": -3.2, "spread": "0.97 eV (23%)"}, "vibrations": "calculated", "desorption": {"log10_prefactor_per_second_at_250_C": 18.9, "log10_rate_constant_per_second": {"r²SCAN+rVV10": [-32.3, -22.5, -15.8], "rev-vdW-DF2": [-24.7, -16.3, -10.7], "optB88-vdW": [-20.7, -13.1, -8.0], "spread": [11.6, 9.4, 7.8]}}}, "fastest_reaction_by_r²SCAN+rVV10_at_250_C": {"equation": "Ru(tmm)(CO)₃ → C₇H₅O₃Ru* + H*, by C–H scission", "doubts": ["Its top is the highest structure on the lowest way through all that DFT's search calculated, and may be no true saddle.", "Some of these results are doubtful; see the notes after them."], "sort": "scission of one of its C–H bonds", "lengths_at_its_top_Å": {"C–H, parting": 1.57}, "bader_charge_of_the_gas's_atoms_at_its_end_e": -1.74, "reaction_energy_eV": {"r²SCAN+rVV10": -4.55, "rev-vdW-DF2": -3.88, "optB88-vdW": -3.49, "spread": "1.06 eV (23%)"}, "vibrations": "calculated", "log10_prefactor_per_second_at_250_C": 13.1, "notes_on_the_results": {"doubts": ["An approximate top stands in for its transition state, so its rate is rough."]}}, "other_reactions": [{"equation": "Ru(tmm)(CO)₃ → Ru(tmm)(CO)₂* + CO*", "doubts": ["Some of these results are doubtful; see the notes after them."], "r²SCAN+rVV10": {"reaction_energy_eV": -4.26}, "notes_on_the_results": {"doubts": ["At 250 °C its product mostly falls back.", "Its top has no imaginary vibration among the atoms that were moved, so it's very flat, or needs more of the face to move.", "Its reaction energy is that of a lower form of the product, to which no way was calculated."]}}], "notes_on_the_results": {"doubts": ["The bound molecule has a bond far longer than in the gas (Ru–C, by 61%), so it's only loosely called whole. Its binding, and the barriers that count from it, are those of a molecule that has already opened or partly come apart."]}}, "InGaZnO₄": {"cell": "1.16 nm², 105 atoms before the gas, 1×1 k-points and 540 eV", "whole_molecule": {"held_by": "1 hydrogen bond between its O and the face's H", "shortest_distances_Å": {"its O to the face's H": 2.3}, "bader_charge_of_the_bound_molecule_e": -0.01, "binding_energy_eV": {"r²SCAN+rVV10": -0.82, "rev-vdW-DF2": -0.71, "optB88-vdW": -0.95, "HSE06-D3(BJ)": -0.89, "ωB97M-V": -0.8, "spread": "0.24 eV (29%)"}, "vibrations": "calculated", "desorption": {"log10_prefactor_per_second_at_250_C": 17.1, "log10_rate_constant_per_second": {"r²SCAN+rVV10": [8.7, 10.3, 11.4], "rev-vdW-DF2": [9.9, 11.3, 12.3], "optB88-vdW": [7.1, 9.0, 10.3], "HSE06-D3(BJ)": [7.9, 9.7, 10.8], "ωB97M-V": [8.9, 10.5, 11.5], "spread": [2.8, 2.3, 2.0]}}}, "fastest_reaction_by_r²SCAN+rVV10_at_250_C": {"equation": "O–H* + Ru(tmm)(CO)₃ → O–Ru(CO)₃(tmm·H)*", "doubts": ["Some of these results are doubtful; see the notes after them."], "sort": "addition of the face's O–H to its tmm ligand and its Ru", "lengths_at_its_top_Å": {"O–H, parting": 0.99, "H–C, forming": 1.88, "Ru–O, forming": 2.77}, "bader_charge_of_the_gas's_atoms_at_its_end_e": 0.64, "reaction_energy_eV": {"r²SCAN+rVV10": -0.88, "rev-vdW-DF2": -0.65, "optB88-vdW": -0.93, "HSE06-D3(BJ)": -0.78, "ωB97M-V": -0.88, "spread": "0.28 eV (32%)"}, "vibrations": "calculated", "log10_prefactor_per_second_at_250_C": 12.4, "notes_on_the_results": {"doubts": ["By r²SCAN+rVV10 at 250 °C its product mostly falls back, so its rate rests on the assumed further step, and would be higher if that is quicker.", "Its saddle is very loose, or another motion's.", "A path with a saddle 0.40 eV lower was passed over, for its poorer product or its other stages.", "Its reaction energy is that of a lower form of the product, to which no way was calculated."]}}, "other_reactions": [{"equation": "Ru(tmm)(CO)₃ → Ru(tmm)(CO)₂* + CO", "r²SCAN+rVV10": {"reaction_energy_with_the_by_product_in_the_gas_eV": 0.46}}]}}, "inhibitor_on_the_clean_surfaces": {"Ru(0001)": {"whole_molecule": {"held_by": "2 bonds between its S and the face's Ru", "shortest_distances_Å": {"its S to the face's Ru": 2.3}, "bader_charge_of_the_bound_molecule_e": -0.01, "binding_energy_eV": {"r²SCAN+rVV10": -2.08, "rev-vdW-DF2": -1.77, "optB88-vdW": -1.71, "spread": "0.37 eV (18%)"}, "vibrations": "calculated", "desorption": {"log10_prefactor_per_second_at_250_C": 18.3, "log10_rate_constant_per_second": {"r²SCAN+rVV10": [-5.8, -1.2, 1.9], "rev-vdW-DF2": [-2.1, 1.8, 4.5], "optB88-vdW": [-1.4, 2.4, 4.9], "spread": [4.4, 3.6, 3.0]}}}, "fastest_reaction_by_r²SCAN+rVV10_at_250_C": {"equation": "BuSH → SBu* + H*, by S–H scission", "sort": "scission of its S–H bond", "lengths_at_its_top_Å": {"S–H, parting": 1.4}, "bader_charge_of_the_gas's_atoms_at_its_end_e": -0.54, "reaction_energy_eV": {"r²SCAN+rVV10": -3.55, "rev-vdW-DF2": -3.14, "optB88-vdW": -3.02, "spread": "0.53 eV (15%)"}, "vibrations": "calculated", "log10_prefactor_per_second_at_250_C": 12.3}, "other_reactions": [{"equation": "BuSH → C₄H₉S* + H*, by C–H scission", "doubts": ["Some of these results are doubtful; see the notes after them."], "r²SCAN+rVV10": {"reaction_energy_eV": -2.51}, "notes_on_the_results": {"doubts": ["Its reaction energy is that of a lower form of the product, to which no way was calculated."]}}]}, "InGaZnO₄": {"cell": "1.16 nm², 105 atoms before the gas, 1×1 k-points and 540 eV", "whole_molecule": {"held_by": "1 bond between its S and the face's Ga and 1 hydrogen bond between its H and the face's O", "shortest_distances_Å": {"its S to the face's Ga": 2.69, "its H to the face's O": 1.97}, "bader_charge_of_the_bound_molecule_e": 0.09, "binding_energy_eV": {"r²SCAN+rVV10": -1.01, "rev-vdW-DF2": -0.83, "optB88-vdW": -1.04, "HSE06-D3(BJ)": -0.98, "ωB97M-V": -0.94, "spread": "0.21 eV (21%)"}, "vibrations": "calculated", "desorption": {"log10_prefactor_per_second_at_250_C": 18.0, "log10_rate_constant_per_second": {"r²SCAN+rVV10": [7.3, 9.4, 10.7], "rev-vdW-DF2": [9.3, 11.0, 12.1], "optB88-vdW": [6.9, 9.1, 10.5], "HSE06-D3(BJ)": [7.6, 9.6, 11.0], "ωB97M-V": [8.0, 10.0, 11.2], "spread": [2.4, 1.9, 1.6]}}}, "fastest_reaction_by_r²SCAN+rVV10_at_250_C": {"equation": "OH* + BuSH → SBu* + H₂O", "sort": "condensation of its S–H with the face's O–H group", "lengths_at_its_top_Å": {"S–H, parting": 1.7, "H–O, forming": 1.18, "Ga–S, forming": 2.49}, "desorption_barrier_of_the_by_product_eV": {"r²SCAN+rVV10": 0.36, "rev-vdW-DF2": 0.14, "optB88-vdW": 0.14, "HSE06-D3(BJ)": 0.22, "ωB97M-V": 0.28, "spread": "0.22 eV (61%)"}, "vibrations": "calculated", "log10_prefactor_per_second_at_250_C": 12.6}, "other_reactions": [{"equation": "BuSH → SBu* + H*, by S–H scission", "r²SCAN+rVV10": {"reaction_energy_eV": -1.76}, "notes_on_the_results": {"doubts": ["A path with a saddle 0.31 eV lower was passed over, for its poorer product or its other stages."]}}]}}, "inhibitor_layers": {"Ru(0001)": {"form": "a layer of C₄H₉S from BuSH, held by S–Ru bonds (BuSH → C₄H₉S* + ½ H₂)", "molecules_in_the_cell": 9, "molecules_per_nm2": 5.7, "height_Å": 7.7, "bonds_to_the_face": {"S–Ru": {"for_each_molecule": 2.8, "mean_Å": 2.37}}, "share_of_the_face_hidden_from_above": 0.99, "widest_opening_from_above_Å": 0.2, "widest_opening_with_one_missing_Å": 2.3, "energy_of_adding_the_first_eV": {"r²SCAN+rVV10": -2.93, "rev-vdW-DF2": -2.64, "optB88-vdW": -2.6, "spread": "0.33 eV (11%)"}, "loss_by_heat": {"equation": "C₄H₉S* → C₄H₉* + S*", "doubts": ["Some of these results are doubtful; see the notes after them."], "reaction_energy_eV": {"r²SCAN+rVV10": 0.16, "rev-vdW-DF2": 0.11, "optB88-vdW": 0.09, "spread": "0.07 eV (44%)"}, "vibrations": "calculated and estimated", "log10_rate_of_crossing_its_top_per_molecule_per_second": {"r²SCAN+rVV10": [4.7, 6.3, 7.4], "rev-vdW-DF2": [5.4, 6.8, 7.8], "optB88-vdW": [5.0, 6.5, 7.6], "spread": [0.7, 0.5, 0.4]}, "notes_on_the_results": {"doubts": ["By r²SCAN+rVV10 at 250 °C its product mostly falls back, so its rate of crossing is an upper limit on its decomposing by this path.", "In C₄H₉S* → C₄H₉* + S* nothing was followed to the gas. Its products were reached by no joined path, and may still lie far above their lowest places. So the molecule may decompose nearly as fast as it crosses that top.", "Its reaction energy is that of a lower form of the product, to which no way was calculated.", "The layer is crowded, in that its weakest molecule gains 1.0 eV less than a lone one in r²SCAN+rVV10. Any one molecule's loss can relieve that, so a fast loss may only thin the layer.", "Some states of C₄H₉S* → C₄H₈ + SH* were found at another of the layer's molecules than its first path, so the atoms that are listed for those may be a bystander's."]}}, "loss_by_H₂": {"equation": "C₄H₉S* + H₂ → BuSH + H*", "doubts": ["Some of these results are doubtful; see the notes after them."], "note": "In r²SCAN+rVV10 its top is crossed far faster than this, and the rate is set by the escape of what leaves.", "reaction_energy_with_the_by_product_adsorbed_eV": {"r²SCAN+rVV10": 0.46, "rev-vdW-DF2": 0.58, "optB88-vdW": 0.65, "spread": "0.19 eV (41%)"}, "reaction_energy_with_the_by_product_in_the_gas_eV": {"r²SCAN+rVV10": 1.57, "rev-vdW-DF2": 1.49, "optB88-vdW": 1.74, "spread": "0.25 eV (16%)"}, "vibrations": "calculated", "log10_rate_per_molecule_per_second": {"r²SCAN+rVV10": [-9.5, -5.2, -2.9], "rev-vdW-DF2": [-7.8, -4.5, -2.4], "optB88-vdW": [-10.8, -6.9, -4.3], "spread": [3.0, 2.4, 1.9]}, "notes_on_the_results": {"doubts": ["Another proposed path, which might be lower, came to nothing in DFT.", "A stretch of its way has no located saddle, and a higher one may lie there.", "Its saddle is very loose, or another motion's.", "This is of H₂'s binding. No bound state of the whole molecule was found.", "The layer is crowded, in that its weakest molecule gains 1.0 eV less than a lone one in r²SCAN+rVV10. Any one molecule's loss can relieve that, so a fast loss may only thin the layer."]}}}, "InGaZnO₄": {"form": "a layer of C₄H₉S from BuSH, held by S–Ga bonds, in place of some of the face's OH (BuSH + OH* → C₄H₉S* + H₂O)", "molecules_in_the_cell": 6, "molecules_per_nm2": 5.2, "height_Å": 5.5, "bonds_to_the_face": {"S–Ga": {"for_each_molecule": 0.5, "mean_Å": 2.2}, "S–In": {"for_each_molecule": 0.3, "mean_Å": 2.65}, "S–Zn": {"for_each_molecule": 0.7, "mean_Å": 2.26}}, "share_of_the_face_hidden_from_above": 0.97, "widest_opening_from_above_Å": 1.3, "widest_opening_with_one_missing_Å": 1.9, "face's_protons_left_in_the_cell": {"O–H": 2}, "energy_of_adding_the_first_eV": {"r²SCAN+rVV10": -0.8, "rev-vdW-DF2": -0.75, "optB88-vdW": -0.9, "HSE06-D3(BJ)": -0.96, "spread": "0.21 eV (26%)"}, "loss_by_heat": {"equation": "C₄H₉S* + H* → BuSH", "doubts": ["Some of these results are doubtful; see the notes after them."], "note": "In r²SCAN+rVV10 its top is crossed far faster than this, and the rate is set by the escape of what leaves.", "reaction_energy_with_the_by_product_adsorbed_eV": {"r²SCAN+rVV10": 1.08, "rev-vdW-DF2": 0.99, "optB88-vdW": 0.96, "HSE06-D3(BJ)": 1.24, "spread": "0.28 eV (26%)"}, "reaction_energy_with_the_by_product_in_the_gas_eV": {"r²SCAN+rVV10": 2.04, "rev-vdW-DF2": 1.81, "optB88-vdW": 2.02, "HSE06-D3(BJ)": 2.21, "spread": "0.40 eV (20%)"}, "vibrations": "calculated", "log10_rate_per_molecule_per_second": {"r²SCAN+rVV10": [-4.4, -0.1, 2.7], "rev-vdW-DF2": [-1.7, 2.0, 4.4], "optB88-vdW": [-4.2, 0.1, 2.9], "HSE06-D3(BJ)": [-6.4, -1.8, 1.4], "spread": [4.7, 3.8, 3.0]}, "notes_on_the_results": {"doubts": ["The step C₄H₉S* + H* → BuSH uses up a cell's 2 remaining acidic H, so by itself it can take at most 2 of its 6 molecules, and only thins the layer.", "The layer is crowded, in that its weakest molecule gains 0.8 eV less than a lone one in r²SCAN+rVV10. Any one molecule's loss can relieve that, so a fast loss may only thin the layer."]}}}}, "precursor_on_a_full_layer": {"Ru(0001)": {"note": "These take the layer as given, though r²SCAN+rVV10 doesn't show it to stay at 150 or 250 or 350 °C.", "whole_molecule": {"held_by": "no bond or hydrogen bond, going by distances", "shortest_distances_Å": {"its C to an inhibitor's H": 2.79}, "height_of_its_Ru_above_the_undisturbed_layer's_highest_heavy_atom_Å": 3.1, "bader_charge_of_the_bound_molecule_e": -0.01, "binding_energy_eV": {"r²SCAN+rVV10": -0.4, "rev-vdW-DF2": -0.31, "optB88-vdW": -0.5, "spread": "0.19 eV (48%)"}, "vibrations": "estimated", "desorption": {"log10_rate_constant_per_second": {"r²SCAN+rVV10": ["at once", "at once", "at once"], "rev-vdW-DF2": ["at once", "at once", "at once"], "optB88-vdW": [12.9, "at once", "at once"]}}}}, "InGaZnO₄": {"note": "These take the layer as given, though r²SCAN+rVV10 doesn't show it to stay at 350 °C.", "cell": "1.16 nm², with 177 atoms in the slab and its layer, 1×1 k-points and a cutoff of 540 eV", "whole_molecule": {"held_by": "no bond or hydrogen bond, going by distances", "shortest_distances_Å": {"its O to an inhibitor's H": 2.44}, "height_of_its_Ru_above_the_undisturbed_layer's_highest_heavy_atom_Å": 0.5, "bader_charge_of_the_bound_molecule_e": -0.01, "binding_energy_eV": {"r²SCAN+rVV10": -0.54, "rev-vdW-DF2": -0.48, "optB88-vdW": -0.74, "HSE06-D3(BJ)": -0.53, "spread": "0.26 eV (48%)"}, "vibrations": "estimated", "desorption": {"log10_rate_constant_per_second": {"r²SCAN+rVV10": [12.4, "at once", "at once"], "rev-vdW-DF2": ["at once", "at once", "at once"], "optB88-vdW": [10.0, 11.5, 12.5], "HSE06-D3(BJ)": [12.6, "at once", "at once"]}}}}}, "precursor_on_a_layer_with_one_molecule_missing": {"Ru(0001)": {"note": "These take the layer as given, though r²SCAN+rVV10 doesn't show it to stay at 150 or 250 or 350 °C.", "not_searched": ["The products of scission of its Ru–CO bond didn't keep their bonds as DFT relaxed them."], "whole_molecule": {"held_by": "no bond or hydrogen bond, going by distances", "shortest_distances_Å": {"its H to an inhibitor's H": 2.17}, "height_of_its_Ru_above_the_undisturbed_layer's_highest_heavy_atom_Å": 2.1, "bader_charge_of_the_bound_molecule_e": -0.01, "binding_energy_eV": {"r²SCAN+rVV10": -0.52, "rev-vdW-DF2": -0.46, "optB88-vdW": -0.69, "spread": "0.23 eV (44%)"}, "vibrations": "estimated", "desorption": {"log10_rate_constant_per_second": {"r²SCAN+rVV10": [12.7, "at once", "at once"], "rev-vdW-DF2": ["at once", "at once", "at once"], "optB88-vdW": [10.6, 12.0, 12.8]}}}, "fastest_reaction_by_r²SCAN+rVV10_at_250_C": {"equation": "Ru(tmm)(CO)₃ → C₇H₅O₃Ru* + H*, by C–H scission", "doubts": ["Some of these results are doubtful; see the notes after them."], "sort": "scission of one of its C–H bonds", "lengths_at_its_top_Å": {"C–H, parting": 1.51}, "reaction_energy_eV": {"r²SCAN+rVV10": -0.26, "rev-vdW-DF2": 0.15, "optB88-vdW": -0.02, "spread": "0.41 eV (158%)"}, "vibrations": "estimated", "log10_prefactor_per_second_at_250_C": 11.2, "notes_on_the_results": {"doubts": ["By r²SCAN+rVV10 at 250 °C its H could return within a second, so its rate holds only if that H is carried off.", "Its saddle wasn't followed down to the reactants and the products."]}}, "other_reactions": [{"doubts": ["Some of these results are doubtful; see the notes after them."], "r²SCAN+rVV10": {"reaction_energy_with_the_by_product_in_the_gas_eV": 0.19}, "notes_on_the_results": {"doubts": ["Its top is a constrained structure, and no saddle.", "Its top is a structure with its bonds held at the far end of the learned potential's path, which was still rising there.", "The path was still rising at its top, so the true one may be higher, unless that rise was only the springs' strain.", "In the learned potential its products didn't keep the equation's bonds while they lay together on the surface, so only their energy apart is given.", "Other bonds changed too, or an inhibitor was pushed up, and the energies include that."]}}]}}, "comparison": {"about": "These are calculated steps on ideal slabs, and no forecast of whether or where a film grows, even where the methods agree. A rule that we built on such steps called 22 of 50 published cases of selective deposition rightly (44%), where always saying “no selectivity” gets 25. What follows comes from the same states as the rates above. The precursor's uptake is how often an empty site gains it for at least a second. Where the bound molecule stays that long, every collision is assumed to count, less any that a calculated saddle before that state turns back. Otherwise it's the collisions times the chance of its likeliest reaction that leaves its central atom there. It has a range where a product can fall back or carry that atom off, or where the whole molecule, if it ignored its neighbours, would fill most sites but leaves within a second, as the further step that uses that state up takes a second or no time. Where r²SCAN+rVV10 has a by-product leave within that second, its calculated exit is the further step, and gives no range. By our own criterion the inhibitor stays where a lone molecule takes the layer's form within 100 s at 100 Pa, and then can't return to the gas within a second. A form that loses an H to a metal, or an acidic one to a bare metallic nitride's N or a metal's adsorbed O (whose hop to the metal is assumed), stays instead unless it's over 0.2 eV uphill in free energy, with that H adsorbed or gone as H₂ at 0.1 Pa, and always where we lack the H's energy. The layer is then taken to be complete, unless heat removes one of its molecules, or takes one over the top of a scission on a metal (other than a β hydrogen's), within a second, which may only thin it, and the precursor then has no rate. Nor has it where a form that wouldn't last crosses such a top, or loses one of two fragments other than H, sooner than it returns to the gas. Otherwise, where no form stays the surface is taken to be clean, though a few molecules may still break there, and where only another form does, whose layer wasn't calculated, the precursor has no rate. A layer is full by our own cut-off on what a further molecule gains, and a missing molecule's site is as it was before the inhibitor came. Further bonds, cross-links and reactions of a molecule's leftover ligands are left out, and only a few sorts of loss were searched. A form that has given off a by-product is assumed not to return, though on a hydroxylated oxide it might, by taking a neighbouring OH's proton.", "the_inhibitor's_fate": {"Ru(0001)": {"r²SCAN+rVV10": ["thins or decomposes", "thins or decomposes", "thins or decomposes"], "rev-vdW-DF2": ["thins or decomposes", "thins or decomposes", "thins or decomposes"], "optB88-vdW": ["thins or decomposes", "thins or decomposes", "thins or decomposes"]}, "InGaZnO₄": {"r²SCAN+rVV10": ["stays", "stays", "is thinned by heat"], "rev-vdW-DF2": ["stays", "is thinned by heat", "is thinned by heat"], "optB88-vdW": ["stays", "is thinned by heat", "is thinned by heat"], "HSE06-D3(BJ)": ["stays", "stays", "is thinned by heat"], "ωB97M-V": ["stays", "stays", "is thinned by heat"]}}, "log10_of_the_precursor's_uptake_on_Ru(0001)_over_that_on_InGaZnO₄": {"without the inhibitor": {"r²SCAN+rVV10": [9.4, "8.3 to 10.7", "7.7 to 10.6"], "rev-vdW-DF2": ["10.3 to 11.7", "9.3 to 12.9", "8.5 to 12.6"], "optB88-vdW": [8.4, "6.9 to 10.2", "6.5 to 9.8"], "spread": [3.3, 2.7, 2.8]}}, "at_250_C": {"the inhibitor": "By r²SCAN+rVV10, on Ru(0001) the inhibitor thins or decomposes, and on InGaZnO₄ it stays. On Ru(0001) heat breaks up a better-held molecule of the layer in very roughly 10^-6 s (C₄H₉S* → C₄H₉* + S*, +0.2 eV), though its fragments may rejoin. What that leaves can differ from the calculated gap. On InGaZnO₄ heat removes a better-held molecule of the layer in about 10^0 s (C₄H₉S* + H* → BuSH, +2.0 eV), but that uses up the acidic H, and so only thins it. What that leaves can differ from the calculated gap. On InGaZnO₄ no rate is given for the layer's loss by H₂. By rev-vdW-DF2 and optB88-vdW, on InGaZnO₄ it is thinned by heat.", "without the inhibitor": "By r²SCAN+rVV10, on Ru(0001) the precursor binds by 4.2 eV and stays, and is assumed to be taken up at every collision, which is an upper limit, as any barrier on its way in is left out. On Ru(0001) its bound state already has a bond far longer than in the gas, and so is partly reacted. On InGaZnO₄ the precursor is taken up by reacting (O–H* + Ru(tmm)(CO)₃ → O–Ru(CO)₃(tmm·H)*), at about 10^-7 s⁻¹, or at about 10^-4 s⁻¹ if that product, which can fall back, is used up at once. On InGaZnO₄ that reaction may have an easier way than the one that is given, so the rate may be too low. Its calculated uptake is at least tenfold faster on Ru(0001) by all 3 methods."}}, "run_times": {"about": "Measured hours of all the calculations that this pair draws on, most of which other records share. A card is a GPU.", "programs": ["dft", "dft", "PET-MAD-S 1.6.0", "dft-python", "simple-dftd3 1.7"], "r²SCAN+rVV10": {"core_hours": 2383.32}, "rev-vdW-DF2": {"core_hours": 326.71}, "optB88-vdW": {"core_hours": 333.18}, "HSE06-D3(BJ)": {"core_hours": 106.84}, "ωB97M-V": {"core_hours": 99.87, "card_hours": 0.01}, "searches, and other runs": {"core_hours": 1212.46, "card_hours": 0.39}}}